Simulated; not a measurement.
{"formula": "Fe2SiO4", "space_group": "Pnma", "property": "the elastic constants, and the bulk, shear and Young's moduli", "method": {"name": "small strains, starting from the crystal as relaxed in r²SCAN+D3", "program": "our DFT code", "run_in": "r²SCAN+D3", "as_run": ["Our DFT code strained the relaxed crystal, in r²SCAN+D3."], "in_general": "The cell is strained slightly along each independent direction, its atoms are relaxed, and the elastic constants are read from the stresses, in the ground state's own method and magnetic order. The moduli are Hill's means for a dense polycrystal at 0 K. They say how a perfect crystal gives at first, and nothing of when it yields or breaks. Our DFT code, VASP or ABINIT gives the forces and stresses, and our own scripts fit the constants to them. Outside our DFT code they also relax the atoms, and they correct VASP's stress for its cutoff."}, "notes": ["Our DFT code strained the relaxed crystal, in r²SCAN+D3."], "caution": "Some of these results are doubtful; see the notes after them.", "values": {"bulk_modulus_in_GPa": null, "shear_modulus_in_GPa": null, "Young's_modulus_in_GPa": null}, "structure": {"cell": {"a": 10.349, "b": 6.074, "c": 4.841}, "sites": [["Fe", "4a", 0, 0, 0], ["Fe", "4c", 0.2195, 0.25, 0.4886], ["Si", "4c", 0.3998, 0.25, 0.9365], ["O", "4c", 0.0452, 0.25, 0.7045], ["O", "4c", 0.4086, 0.25, 0.2722], ["O", "8d", 0.17, 0.5355, 0.2979]], "relaxed_in": "r²SCAN+D3", "starting_structure": "a measured one from the Crystallography Open Database"}, "notes_on_the_results": {"notes": ["Stiffness: no reliable result. The energy jumps in a strained cell, as it does where the electrons end in another state, so the stresses give no reliable elastic constants.", "A linear fit to the stresses all the same gives, in GPa, C₁₁ = 166, C₁₂ = 108, C₁₃ = 121, C₂₂ = 290, C₂₃ = 149, C₃₃ = 310, C₄₄ = 36.4, C₅₅ = 45.7, C₆₆ = 25.1 (atoms relaxed under strains of about 1%, x along a and y in the plane of a and b). Hill's mean of those gives a bulk modulus of 159 GPa and a shear modulus of 43.9 GPa. These numbers may be far off, and don't count as results."], "on_the_method": {"caveats": ["D3's coefficients change steeply with this crystal's size, which may have given it a false cell, energy, modulus or magnetic order."]}}, "run_times": {"this_calculation": ["Our DFT code, r²SCAN+D3 relaxation in a fixed cell for the elastic constants, 6 runs (28 atoms, 720 k-points, spin-polarised): from 12 min (3 steps) to 2.6 h (29 steps) on 16 vCPUs, summing to 8.6 h.", "Our DFT code, r²SCAN+D3 relaxation in a fixed cell for the elastic constants, unconverged (28 atoms, 720 k-points, spin-polarised, 30 steps): 2.5 h on 16 vCPUs (AMD EPYC).", "Our DFT code, r²SCAN+D3 single point for the elastic constants, 2 runs (28 atoms, 720 k-points, spin-polarised): 4.0 to 11 min each on 16 vCPUs (AMD EPYC).", "Together these used 182 vCPU-hours."]}}